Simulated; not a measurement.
{"formula": "La4SiSb", "space_group": "C2/c", "property": "electric field gradients and quadrupole couplings", "method": {"name": "r²SCAN", "program": "dft", "known_error": "In our tests on 74 crystals, none a known magnet or with a U, 83 quadrupole couplings lay typically 10% from the measured ones, but small ones can be far off, and in four salts with nearly degenerate d orbitals Fe's Mössbauer splittings were mostly 1.6 to 3 times too large."}, "notes": ["The gradients are for atoms at rest. Vzz is the tensor's principal value of largest size. A coupling is the size of eQVzz/h, for the isotope's tabulated quadrupole moment Q (Stone, IAEA, INDC(NDS)-0833, 2021). A site's number counts its element's sites in the structure's order.", "Spin–orbit coupling is left out, which can move the gradients at and beside Sb. In our tests it moved some heavy elements' by next to nothing, and Bi's in Bi₂Se₃ by over half.", "The gradients are those of the magnetic state, whose order, uneven filling of the orbitals or slight distortion can give a site a gradient or an asymmetry that the structure's symmetry forbids. Where it makes a site's atoms differ, the largest is given. An NQR line leaves out the hyperfine field of that order, which would split it."], "caution": "Some of these results are doubtful; see the notes after them.", "structure": {"cell": {"a": 8.974, "b": 14.489, "c": 6.284, "beta": 112.33}, "sites": [["La", "8f", 0.1031, 0.1827, 0.0633], ["La", "8f", 0.2017, 0.4216, 0.3467], ["Si", "4e", 0, 0.9989, 0.25], ["Sb", "4e", 0, 0.6199, 0.25]], "relaxed_in": "r²SCAN", "starting_structure": "a calculated one from the Alexandria database"}, "values": {"sites": {"La1": {"Vzz_1e21_V_per_m2": -11.0, "asymmetry": 0.41, "isotope": "139La", "quadrupole_coupling_size_MHz": 54.7, "highest_NQR_line_MHz": 11.5}, "La2": {"Vzz_1e21_V_per_m2": 7.62, "asymmetry": 0.17, "isotope": "139La", "quadrupole_coupling_size_MHz": 38.0, "highest_NQR_line_MHz": 8.11}, "Si": {"Vzz_1e21_V_per_m2": 5.13, "asymmetry": 0.26}, "Sb": {"Vzz_1e21_V_per_m2": 6.24, "asymmetry": 0.4, "Vzz_axis": "at 83° to its shortest bond (to La)", "isotope": "121Sb", "quadrupole_coupling_size_MHz": 82.0, "highest_NQR_line_MHz": 23.9}}}, "ground_state": {"method": "r²SCAN", "program": "dft", "energy_above_hull_meV_per_atom": 93, "magnetic_order": "ferromagnetic", "kind_of_order_is_decided_in_this_method": false}, "notes_on_the_results": {"notes": ["By Löwdin's projections, Sb's p orbital along the axis of Vzz holds 1.25 electrons, and the two across it 1.24 each on average. These counts move charge from anions to cations, so they compare only between sites with like neighbours, and to about 0.03 electron. In our tests an imbalance of under 0.2 electron followed the gradient poorly.", "At La1, La2 and Si, a coarser mesh of k-points may change the gradient by up to a quarter, or by 0.04 × 10²¹ V/m² where it is small.", "The remaining notes are on the crystal's structure and ground state.", "The magnetic order is undecided, since a rougher run with opposed spins, which are slight within the atomic spheres, ended near or below parallel spins and wasn't followed up. DFT often gives a metal weak moments that the real one lacks, so this one's may not be real."]}, "run_times": {"this_property": ["r²SCAN single point with electric field gradients, 2 runs (12 atoms, spin-polarised): 7.8 min (528 k-points) and 11 min (288 k-points) on 16 vCPUs.", "r²SCAN single point, 2 runs (12 atoms, 288 k-points, spin-polarised): 6.0 to 7.6 min each on 16 vCPUs.", "Together these used 8.6 vCPU-hours."]}}